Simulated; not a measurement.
{"formula": "KNaNbF6", "space_group": "C2/c", "property": "magnetic ground state among collinear orders", "method": {"name": "r²SCAN", "program": "dft", "known_error": "On insulators without a U in our tests, it told rightly whether a magnet has a net moment or is an antiferromagnet in 124 of 135, missed measured ordered moments by 0.4 μB on average, and gave an order to 9 of 22 that really have none. Its competing phases and elements may have used any of our builds. Put on one zero, their energies agreed within 0.13 meV per atom in nine of ten, but about one magnetic run in fifty ended in another state."}, "notes": ["The moments are spins alone, and a site's is that within a sphere whose radius is about 0.4 of its atom's shortest bond. That holds only a third to three quarters of a 4d or 5d ion's spin."], "caution": "Some of these results are doubtful; see the notes after them.", "values": {"magnetic_order": "ferromagnetic", "kind_of_order_is_decided_in_this_method": false, "net_moment_μB_per_formula_unit": 1.0, "magnetisation_T": 0.075, "site_moments_μB": {"Nb": 0.48}, "list_of_orders_from_another_structure_or_filling": [{"order": "spins opposed in all of the Nb–Nb pairs at 5.59 Å, half at 5.80 Å, half at 6.37 Å and none at 6.42 Å", "energy_meV_per_magnetic_atom": -0.1}, {"order": "spins opposed in all of the Nb–Nb pairs at 5.59 Å, half at 5.80 Å, half at 6.37 Å and half at 6.42 Å", "energy_meV_per_magnetic_atom": -0.1}, {"order": "parallel spins", "energy_meV_per_magnetic_atom": 0}, {"order": "spins opposed in none of the Nb–Nb pairs at 5.59 Å, none at 5.80 Å, all at 6.37 Å and all at 6.42 Å", "energy_meV_per_magnetic_atom": 0.0}]}, "structure": {"cell": {"a": 5.591, "b": 10.169, "c": 10.922, "beta": 90}, "sites": [["K", "4a", 0, 0, 0], ["Na", "4e", 0, 0.3357, 0.25], ["Nb", "4e", 0, 0.6657, 0.25], ["F", "8f", 0.1127, 0.4802, 0.6441], ["F", "8f", 0.1429, 0.1894, 0.6506], ["F", "8f", 0.2133, 0.1784, 0.1445]], "relaxed_in": "r²SCAN", "starting_structure": "a calculated one from the Alexandria database"}, "ground_state": {"method": "r²SCAN", "program": "dft", "energy_above_hull_meV_per_atom": 42}, "notes_on_the_results": {"notes": ["By their coarse meshes of k-points, the list's energies can be several meV off.", "The runs in the list of orders had another structure, spin state or filling of the orbitals than the ground state, so their energies don't measure the coupling of its spins.", "The lowest orders that were compared lie within 1 meV per magnetic atom of each other, so in this method the crystal would order only below about 10 K, if at all, unless other pairs of spins couple more strongly.", "The crystal's relaxation began in space group P-31c with 18 atoms in the primitive cell, and didn't keep that symmetry.", "The magnetic order is undecided, since the lowest states are too close to rank with confidence. One of them has opposed spins and no net moment, and the values are for another.", "This is the lowest state found from 15 collinear starts. The list's distances and energies, per Nb, are from rougher runs with fewer k-points, on one structure close to the final one. With the two compared states relaxed and with the full k-points, the best other state (spins opposed in none of the pairs at 5.59 Å, none at 5.80 Å, all at 6.37 Å and all at 6.42 Å) lies within 0.1 meV per Nb of it. In the rougher runs, an opposed order at −0.1 meV per Nb has a gap in r²SCAN that is 0.06 eV wider than parallel spins'. The list leaves out further states, from 0.0 up.", "The starting structure's symmetry leaves electrons in a partly filled degenerate level, so strains that split it were tried too, and led to this state.", "Parallel spins gain 210 meV per Nb on leaving the crystal's symmetry, under which the electrons share a degenerate level's orbitals equally. That comes from filling some of those orbitals rather than others, together with the distortion, and mostly from the filling if the atoms hardly move.", "Without a U, the gap in r²SCAN of a compound with moments on an open d shell can be several times too narrow."]}}